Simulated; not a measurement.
{"formula": "Mn3In2Sb3O14", "space_group": "C2/m", "property": "dielectric response", "method": {"name": "r²SCAN+U (U = 1.7 eV on Mn) finite displacements for the vibrations and the Born charges, by forces and Berry phases, and HSE06 perturbation theory for the electronic permittivity, at 0 K, in its magnetic order", "program": "dft", "known_error": "In our tests of this method on magnetic insulators in which HSE06 gave a value, most of them with a U, the electronic permittivity was typically 5% from the measured one (12 crystals, whose mean errors reached 10%), and the static one typically 7% (15, many measured at room temperature, whose mean errors reached 21%)."}, "notes": ["Perturbation theory here doesn't take r²SCAN with spin, so the electronic permittivity is HSE06's, on the same structure.", "The indices and the reflectance, at normal incidence, hold well below the gap and above the vibrations, and the polarisability is by Clausius and Mossotti's relation. A single permittivity is a mean over directions, and the single index and the reflectance follow from the mean electronic permittivity. The principal indices are listed lowest first, and the birefringence is their spread.", "Tensors have x along a and y in the plane of a and b, and a Born tensor is that of the atom at its site's listed position, with a row for each direction of the field. An element's sites are numbered in the structure's order.", "The listed frequencies are harmonic, at Γ and transverse, with each degenerate set given once, and a negative one is imaginary. Stability away from Γ wasn't calculated.", "The values leave out spin–orbit coupling.", "The remaining notes are on the crystal's structure and ground state.", "In our tests on oxides of divalent Mn or Ni, the gap in r²SCAN with a U was mostly too narrow, by up to 1.8 eV.", "r²SCAN+U can choose the wrong magnetic order, or give one to a crystal that really has none."], "caution": "Some of these results are doubtful; see the notes after them.", "values": {"static_permittivity": null, "electronic_permittivity": 4.17, "ionic_permittivity": null, "refractive_index": 2.04, "principal_refractive_indices": [1.998, 2.06, 2.07], "birefringence": 0.071, "reflectance_below_the_gap": 0.117, "electronic_polarisability_Å3_per_formula_unit": 31.8, "static_permittivity_tensor": null, "electronic_permittivity_tensor": [[4.22, 0, 0.07], [0, 4.28, 0], [0.07, 0, 4.01]], "born_charges_e": [{"site": "Mn1", "mean": 2.58, "tensor": [[2.59, 0, 0.16], [0, 2.6, 0], [0.02, 0, 2.56]]}, {"site": "Mn2", "mean": 3.28, "tensor": [[3.38, 0, 0.69], [0, 3.52, 0], [0.56, 0, 2.93]]}, {"site": "Mn3", "mean": 2.54, "tensor": [[2.67, 0, -0.07], [0, 2.58, 0], [0.09, 0, 2.37]]}, {"site": "In", "mean": 3.54, "tensor": [[3.4, -0.37, 0.03], [-0.11, 3.71, -0.2], [-0.19, -0.14, 3.53]]}, {"site": "Sb1", "mean": 4.83, "tensor": [[4.95, 0, 0.13], [0, 4.99, 0], [0.58, 0, 4.55]]}, {"site": "Sb2", "mean": 5.01, "tensor": [[5.14, -0.07, -0.19], [-0.17, 4.93, 0.08], [-0.01, 0.03, 4.97]]}, {"site": "O1", "mean": -2.06, "tensor": [[-2.04, 0, -0.08], [0, -2.2, 0], [-0.02, 0, -1.93]]}, {"site": "O2", "mean": -2.21, "tensor": [[-2.02, 0, -0.09], [0, -3.0, 0], [-0.13, 0, -1.61]]}, {"site": "O3", "mean": -2.09, "tensor": [[-2.35, 0, 0.15], [0, -1.83, 0], [0.15, 0, -2.08]]}, {"site": "O4", "mean": -2.26, "tensor": [[-1.89, 0.33, -0.19], [0.35, -2.16, 0.43], [-0.26, 0.45, -2.73]]}, {"site": "O5", "mean": -2.15, "tensor": [[-2.57, 0.68, 0.05], [0.72, -2.06, 0.2], [0.05, 0.27, -1.81]]}], "infrared_active_frequencies_cm-1": [-35, 42, 64, 67, 91, 97, 116, 127, 139, 140, 155, 161, 169, 181, 185, 192, 213, 229, 236, 253, 273, 295, 297, 314, 322, 335, 338, 349, 372, 410, 441, 455, 472, 477, 485, 492, 673, 688, 702, 757, 780, 817], "permittivity_that_each_adds": null, "other_optical_frequencies_cm-1": [141, 147, 217, 232, 292, 296, 310, 319, 334, 372, 382, 472, 487, 495, 501, 588, 628, 672, 774, 833, 852], "highest_polar_longitudinal_frequency_cm-1": 834}, "structure": {"cell": {"a": 12.165, "b": 7.097, "c": 7.252, "beta": 124.18}, "sites": [["Mn", "2a", 0, 0, 0], ["Mn", "2b", 0, 0.5, 0], ["Mn", "2c", 0, 0, 0.5], ["In", "4f", 0.25, 0.25, 0.5], ["Sb", "2d", 0, 0.5, 0.5], ["Sb", "4e", 0.25, 0.25, 0], ["O", "4i", 0.1271, 0, 0.3815], ["O", "4i", 0.1701, 0, 0.9372], ["O", "4i", 0.4034, 0, 0.6392], ["O", "8j", 0.119, 0.289, 0.6782], ["O", "8j", 0.1285, 0.3009, 0.0901]], "relaxed_in": "r²SCAN+U (U = 1.7 eV on Mn)", "starting_structure": "a calculated one from the Materials Project"}, "ground_state": {"method": "r²SCAN+U", "program": "dft", "energy_above_hull_meV_per_atom": 40, "magnetic_order": "ferrimagnetic", "kind_of_order_is_decided_in_this_method": false}, "notes_on_the_results": {"notes": ["The static permittivity is too unsure to count as a result. A vibration at Γ is imaginary, at 35i cm⁻¹, so in r²SCAN+U the crystal would distort, unless zero-point motion or heat holds it. The ions' response holds only at a minimum. Moving the atoms along the vibration at 35i cm⁻¹ would lower the space group to C2. From the electrons and the real vibrations alone, the static permittivity would be 19.6 along b, and from 21.4 to 39.7 in the plane of a and c, with a mean of 26.9. That leaves out a polar vibration that came out imaginary or at zero, so a real crystal's value may be far higher for a field along that vibration's dipole.", "The lowest optical vibration's kinetic energy is 49% Mn and 47% In, and the highest one's 100% O.", "By site, the lowest vibration's kinetic energy is 48% Mn1 and 47% In.", "Where the gap without exact exchange is narrow or closed, as it is here, HSE06's electronic permittivity can be far off.", "The structure's symmetry forbids piezoelectricity.", "For comparison, the crystal was relaxed again and calculated wholly in PBEsol, with a U of 3.9 eV on Mn. Its volume there is 0.4% larger. Its gap on the k-mesh is then 0.62 eV. That gives a mean electronic permittivity of 5.01 and no firm static one, with the lowest vibration at 28i cm⁻¹. That relaxation, and any run in PBEsol with phonons or Berry phases, count in this record's times, but not in its values.", "The remaining notes are on the crystal's structure and ground state.", "The magnetic order is undecided, since the lowest states are too close to rank with confidence."]}, "run_times": {"this_property": ["r²SCAN+U finite-difference Γ-point phonons with their ground state, 2 runs (22 atoms, spin-polarised): 21 min (96 k-points) and 64 min (7×7×7 k-mesh) on 16 vCPUs (Intel Xeon).", "r²SCAN+U single point with Berry-phase polarisation, 39 runs (22 atoms, 180 k-points, spin-polarised): 28 s to 2.6 min each on 16 vCPUs, summing to 52 min.", "HSE06 single point (22 atoms, 3×3×3 k-mesh, spin-polarised): 3.6 min on 16 vCPUs (Intel Xeon).", "HSE06 DFPT permittivity and Born charges with their ground state (22 atoms, 3×3×3 k-mesh, further k-points of its own for the field's response, spin-polarised): 6.8 min on 32 vCPUs (Intel Xeon).", "PBEsol+U single point, 4 runs (22 atoms, spin-polarised): from 17 s (24 k-points, light settings) to 35 s (48 k-points) on 4 vCPUs (Intel Xeon), summing to 1.8 min.", "PBEsol+U single point, 2 runs (22 atoms, spin-polarised): 12 s (144 k-points) and 35 s (192 k-points) on 16 vCPUs.", "PBEsol+U search for the lowest filling of the orbitals, 2 runs (22 atoms, 2×2×2 k-mesh, spin-polarised, light settings): 20 to 22 s each on 4 vCPUs (Intel Xeon).", "PBEsol+U relaxation (22 atoms, 4×4×4 k-mesh, spin-polarised, 7 steps): 27 s on 16 vCPUs (Intel Xeon).", "PBEsol+U single point with band energies, 2 runs (22 atoms, 144 k-points, spin-polarised): 22 s (bands at 5 k-points) and 56 s (bands at 139 k-points) on 16 vCPUs (Intel Xeon).", "PBEsol+U DFPT Γ-point phonons, permittivity and Born charges with their ground state (22 atoms, 144 k-points, 384-point k-mesh for the density and further k-points of its own for the field's response, spin-polarised): 6.5 min on 32 vCPUs (AMD EPYC).", "PBEsol+U DFPT Γ-point phonons with their ground state (22 atoms, 576 k-points, spin-polarised): 49 min on 16 vCPUs (Intel Xeon).", "Together these used 59 vCPU-hours."]}}